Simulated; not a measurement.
{"formula": "HoInSe2", "space_group": "R-3m", "property": "band gap", "method": {"name": "HSE06, without phonons or spin–orbit coupling", "program": "our DFT code", "known_error": "In our tests on six semiconductors with 4f electrons in the core, HSE06's gap was narrower than the measured one, mostly an edge of absorption, by 0.35 eV on average and by up to 0.6."}, "notes": ["HSE06's band edges were sought on its k-mesh, at points where the ground state's bands lie at or near their edges, and where its own levels pointed to a narrower gap. So a place that symmetry doesn't fix is usually taken from those bands, and is only rough.", "Real 4f levels can lie within the gap, and absorb light below it.", "The gap with spin–orbit coupling isn't calculated, since our PAW files with 4f electrons in the core are only scalar-relativistic.", "Spin–orbit coupling, which is left out, may narrow this gap.", "Coordinates of k are in the reciprocal axes of the conventional cell.", "The remaining notes are on the crystal's structure and ground state.", "Ho is calculated as trivalent, with its 4f electrons held in the core, so their moment and levels are left out. Its PAW file is pslibrary's, regenerated with an added f projector that was set by agreement with VASP."], "values": {"band_gap_eV": 1.1, "gap_type": "indirect", "valence_top_at": "zone-boundary point k = (0, 0, 1.5)", "conduction_bottom_at": "near k = (0, 0.46, 1.11)", "least_direct_gap_eV": 2.04, "least_direct_gap_at": "zone-boundary point k = (0, 0, 1.5)", "band_gap_with_spin_orbit_eV": null}, "structure": {"cell": {"a": 4.073, "c": 23.051}, "sites": [["Ho", "3a", 0, 0, 0], ["In", "3b", 0, 0, 0.5], ["Se", "6c", 0, 0, 0.2639]], "relaxed_in": "r²SCAN+rVV10", "starting_structure": "a calculated one from the Alexandria database"}, "ground_state": {"method": "r²SCAN+rVV10", "program": "our DFT code", "energy_above_hull_meV_per_atom": 35, "band_gap_eV": 0.86, "magnetic_order_without_4f_moments": "none"}, "run_times": {"this_property": ["Our DFT code, HSE06 single point with band energies (4 atoms, 196 k-points, bands at 4 k-points): 79 s on 16 vCPUs (Intel Xeon)."]}}